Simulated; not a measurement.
{"formula": "YInV2O8", "space_group": "I-4m2", "property": "electronic permittivity and Born charges", "method": {"name": "HSE06 perturbation theory, with the ions held, on the structure from r²SCAN", "program": "dft", "known_error": "In our tests of HSE06 on 19 crystals without moments, the electronic permittivity was typically 2% from the measured one, and at worst 35% too low."}, "notes": ["The indices and the reflectance, at normal incidence, hold well below the gap and above the vibrations, and the polarisability is by Clausius and Mossotti's relation. A single permittivity is a mean over directions, and the single index and the reflectance follow from the mean electronic permittivity. The principal indices are listed lowest first, and the birefringence is their spread.", "Tensors have x along a and y in the plane of a and b, and a Born tensor is that of the atom at its site's listed position, with a row for each direction of the field. An element's sites are numbered in the structure's order.", "The structure's stability wasn't tested in HSE06.", "The remaining notes are on the crystal's structure and ground state.", "In our tests on thirteen oxides of pentavalent V, the gap in r²SCAN was from 13% narrower than the measured one to 30% wider, and more often wider."], "caution": "The crystal's structure or ground state is in some doubt; see the notes after the results.", "values": {"electronic_permittivity": 4.03, "refractive_index": 2.01, "principal_refractive_indices": [1.955, 1.955, 2.107], "birefringence": 0.152, "reflectance_below_the_gap": 0.112, "electronic_polarisability_Å3_per_formula_unit": 18.4, "electronic_permittivity_tensor": [[3.82, 0, 0], [0, 3.82, 0], [0, 0, 4.44]], "born_charges_e": [{"site": "Y", "mean": 4.36, "tensor": [[4.25, 0, 0], [0, 4.25, 0], [0, 0, 4.59]]}, {"site": "In", "mean": 4.37, "tensor": [[4.07, 0, 0], [0, 4.07, 0], [0, 0, 4.98]]}, {"site": "V1", "mean": 4.02, "tensor": [[3.65, 0, 0], [0, 3.65, 0], [0, 0, 4.76]]}, {"site": "V2", "mean": 4.2, "tensor": [[3.77, 0, 0], [0, 3.77, 0], [0, 0, 5.06]]}, {"site": "O1", "mean": -2.09, "tensor": [[-2.98, 0, -1.27], [0, -0.86, 0], [-1.26, 0, -2.43]]}, {"site": "O2", "mean": -2.15, "tensor": [[-3.17, 0, -1.4], [0, -0.86, 0], [-1.39, 0, -2.42]]}]}, "structure": {"cell": {"a": 6.983, "c": 6.282}, "sites": [["Y", "2a", 0, 0, 0], ["In", "2c", 0, 0.5, 0.25], ["V", "2b", 0, 0, 0.5], ["V", "2d", 0, 0.5, 0.75], ["O", "8i", 0.1905, 0, 0.6718], ["O", "8i", 0.3134, 0, 0.0758]], "relaxed_in": "r²SCAN", "starting_structure": "a calculated one from the Alexandria database"}, "ground_state": {"method": "r²SCAN", "program": "dft", "energy_above_hull_meV_per_atom": 46, "magnetic_order": "none"}, "notes_on_the_results": {"notes": ["The remaining notes are on the crystal's structure and ground state.", "In a separate calculation of its elastic constants at 0 K, a strain lowered the structure's energy, so it came out mechanically unstable. These values are for it undistorted."]}, "run_times": {"this_property": ["HSE06 single point (12 atoms, 3×3×3 k-mesh): 6 s on 16 vCPUs (AMD EPYC).", "HSE06 DFPT permittivity and Born charges with their ground state (12 atoms, 3×3×3 k-mesh, further k-points of its own for the field's response): 19 s on 16 vCPUs (AMD EPYC).", "Together these used 6.7 vCPU-minutes."]}}